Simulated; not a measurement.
{"series": "On fluorides and fluorinated surfaces, a metal atom takes as many hfac as its valence", "what_changes": "the surface", "about": "These values are gathered from the members' own records, and the series may have further members that aren't given here. A pair of members is compared in the methods that have both. The methods disagree on it if two put it in opposite orders, each by more than any stated margin, and it's otherwise too close to tell if one is within that margin. Signs are counted likewise. A percentage is null where the mean size is within the margin. Agreement between methods doesn't show that they're right.", "quantities": [{"quantity": "the energy to take up the last ligand from its acid, in eV", "methods_and_checks": ["A model of a step in thermal atomic layer etching. Materials and reagents are varied systematically, so this pair needn't be a known or workable etch. Each value is the energy of its equation's right side less the left, so a large positive one is a very unfavourable step. What isn't in square brackets is a gas. Each gas is the one written molecule, though some would condense or form dimers, as those of Al and Ga do strongly. Plane-wave PAW DFT, with no zero-point terms. Learned potentials proposed the structures, r²SCAN+rVV10 converged them, and any other method is a single point on those. RPBE has no dispersion term, so can put a state that dispersion binds, as it does a large adsorbed molecule, far too high. This sort missed our check against the temperatures at which chlorosilanes and TiCl₄ begin to etch fluoride powders, which tests only an order. Over 17 cases, the energy of an atom's whole removal from one flat face in r²SCAN+rVV10 put 28 of 38 like pairs (74%) in the measured order, where the mark was 75% and chance gives 50%. Those cases rest on seven slabs, and no other ligand or sort of surface was tested. With two or more ligands on the atom, one search alone can miss a far lower form. "], "members": [{"member": "CaF₂(111)", "note": "[Ca with 1 hfac] + Hhfac → [Ca with 2 hfac] + HF. With 1 hfac, a ligand is mainly bonded to a neighbouring Ca atom. hfac is hexafluoroacetylacetonate.", "r²SCAN+rVV10": -0.19, "HSE06-D3(BJ)": -0.06, "rev-vdW-DF2": 0.01, "RPBE": 1.12, "ωB97M-V": -0.18}, {"member": "CdF₂(111)", "note": "[Cd with 1 hfac] + Hhfac → [Cd with 2 hfac] + HF. hfac is hexafluoroacetylacetonate.", "r²SCAN+rVV10": -0.39, "HSE06-D3(BJ)": -0.06, "rev-vdW-DF2": 0.03, "RPBE": 1.65, "ωB97M-V": -0.38}, {"member": "CoF₂(110)", "note": "[Co with 1 hfac] + Hhfac → [Co with 2 hfac] + HF. With 2 hfac, a form with a ligand on a neighbouring atom may lie lower. hfac is hexafluoroacetylacetonate. HSE06-D3(BJ), RPBE and rev-vdW-DF2 are less sure here.", "r²SCAN+rVV10": 0.17, "HSE06-D3(BJ)": 0.49, "rev-vdW-DF2": 0.19, "RPBE": 1.5}, {"member": "CrF₃(01-12) at its fivefold site", "note": "[Cr with 2 hfac] + Hhfac → [Cr with 3 hfac] + HF. With 3 hfac, the Cr atom has moved 3.0 Å from its site, and is already partly removed. hfac is hexafluoroacetylacetonate. By a learned potential, the surface with 3 hfac on its Cr atom and 3 F fewer is metastable by about 2.0 eV. HSE06-D3(BJ) and rev-vdW-DF2 are less sure here. Its own record lists a doubt.", "r²SCAN+rVV10": 1.18, "RPBE": 1.09}, {"member": "FeF₃(01-12) at its fivefold site", "note": "[Fe with 2 hfac] + Hhfac → [Fe with 3 hfac] + HF. hfac is hexafluoroacetylacetonate. By a learned potential, the surface with 2 hfac on its Fe atom and 2 F fewer is metastable by about 1.4 eV. HSE06-D3(BJ) is less sure here. Its own record lists a doubt.", "r²SCAN+rVV10": 0.82, "rev-vdW-DF2": 0.8, "ωB97M-V": 0.87}, {"member": "GaF₃(01-12) at its fivefold site", "note": "[Ga with 2 hfac] + Hhfac → [Ga with 3 hfac] + HF. hfac is hexafluoroacetylacetonate. By a learned potential, the surface with 3 hfac on its Ga atom and 3 F fewer is metastable by about 2.7 eV. Its own record lists a doubt.", "r²SCAN+rVV10": 0.67, "HSE06-D3(BJ)": 0.86, "rev-vdW-DF2": 0.78, "RPBE": 1.49, "ωB97M-V": 0.69}, {"member": "GaF₃(01-12) at its sixfold site", "note": "[Ga with 2 hfac] + Hhfac → [Ga with 3 hfac] + HF. With 3 hfac, the Ga atom has moved 2.1 Å from its site, and is already partly removed. hfac is hexafluoroacetylacetonate. By a learned potential, the surface with 3 hfac on its Ga atom and 3 F fewer is metastable by about 1.4 eV. Its own record lists a doubt.", "r²SCAN+rVV10": 1.02, "HSE06-D3(BJ)": 0.98, "rev-vdW-DF2": 1.09, "ωB97M-V": 0.86}, {"member": "GaF₃(01-12) with one added GaF₃ unit", "note": "[Ga with 2 hfac] + Hhfac → [Ga with 3 hfac] + HF. With 2 hfac, the Ga atom has moved 2.2 Å from its site. With 3 hfac, the Ga atom has moved 3.3 Å from its site, and is already partly removed. hfac is hexafluoroacetylacetonate. By a learned potential, the surface with 3 hfac on its Ga atom and 3 F fewer is metastable by about 0.4 eV.", "r²SCAN+rVV10": 0.05, "rev-vdW-DF2": 0.42, "RPBE": 2.11, "ωB97M-V": 0.05}, {"member": "GaN(0001), with three F for every four top Ga atoms", "note": "[Ga with 2 hfac] + Hhfac → [Ga with 3 hfac] + HF. With 2 hfac, the Ga atom has moved 4.7 Å from its site, and is already partly removed, with no bond left to the N of the crystal. With 3 hfac, the Ga atom has moved 4.3 Å from its site, and is already partly removed, with no bond left to the N of the crystal. hfac is hexafluoroacetylacetonate. By a learned potential, the surface with 2 hfac on its Ga atom and 2 F fewer is metastable by about 3.0 eV. Its own record lists a doubt.", "r²SCAN+rVV10": -0.8, "HSE06-D3(BJ)": -0.43, "rev-vdW-DF2": -0.29, "RPBE": 1.4, "ωB97M-V": -0.84}, {"member": "HfF₄(-111)", "note": "[Hf with 3 hfac] + Hhfac → [Hf with 4 hfac] + HF. With 4 hfac, the Hf atom has moved 4.3 Å from its site, and is already partly removed. hfac is hexafluoroacetylacetonate. By a learned potential, the surface with 4 hfac on its Hf atom and 4 F fewer is metastable by about 1.0 eV. This slab ends otherwise than ZrF₄'s of the same face, with two terminal F on the site for one, so their difference isn't the element's.", "r²SCAN+rVV10": 1.58, "HSE06-D3(BJ)": 1.38, "rev-vdW-DF2": 1.08, "RPBE": -0.05, "ωB97M-V": 1.49}, {"member": "HfF₄(100)", "note": "[Hf with 3 hfac] + Hhfac → [Hf with 4 hfac] + HF. With 4 hfac, the Hf atom has moved 3.4 Å from its site, and is already partly removed. hfac is hexafluoroacetylacetonate. By a learned potential, the surface with 3 hfac on its Hf atom and 3 F fewer is metastable by about 1.4 eV. Its own record lists a doubt.", "r²SCAN+rVV10": 0.94, "HSE06-D3(BJ)": 1.15, "ωB97M-V": 0.85}, {"member": "HfF₄(100) with one added HfF₄ unit", "note": "[Hf with 3 hfac] + Hhfac → [Hf with 4 hfac] + HF. It starts from a rebuilt surface, 0.09 eV below the prepared one in r²SCAN+rVV10, in which the Hf atom has 6 F as neighbours. HSE06-D3(BJ), rev-vdW-DF2 and above all RPBE put the prepared surface below the rebuilt one, which shifts their values wherever only one side is rebuilt. With 3 hfac, 1 of the surface's own F has gone to a new site, and that state's energy includes this, on which the methods can differ much. hfac is hexafluoroacetylacetonate. Its own record lists a doubt.", "r²SCAN+rVV10": 0.44, "HSE06-D3(BJ)": 0.71, "rev-vdW-DF2": 0.68, "ωB97M-V": 0.42}, {"member": "InF₃(01-12)", "note": "[In with 2 hfac] + Hhfac → [In with 3 hfac] + HF. With 2 hfac, 1 of the surface's own F has gone to a new site, and that state's energy includes this, on which the methods can differ much. With 3 hfac, the In atom has moved 5.3 Å from its site, and is already partly removed. hfac is hexafluoroacetylacetonate. By a learned potential, the surface with 2 hfac on its In atom and 2 F fewer is metastable by about 1.0 eV. Its own record lists a doubt.", "r²SCAN+rVV10": 0.35, "rev-vdW-DF2": 0.61, "RPBE": 1.95, "ωB97M-V": 0.32}, {"member": "LaF₃(0001)", "note": "[La with 2 hfac] + Hhfac → [La with 3 hfac] + HF. hfac is hexafluoroacetylacetonate. By a learned potential, the surface with 3 hfac on its La atom and 3 F fewer is metastable by about 0.9 eV. Its own record lists a doubt.", "r²SCAN+rVV10": 0.4, "HSE06-D3(BJ)": 0.72, "rev-vdW-DF2": 0.69, "ωB97M-V": 0.35}, {"member": "LiF(100)", "note": "[surface] + Hhfac → [Li with 1 hfac] + HF. hfac is hexafluoroacetylacetonate.", "r²SCAN+rVV10": 0.64, "HSE06-D3(BJ)": 0.49, "rev-vdW-DF2": 0.7, "RPBE": 1.11, "ωB97M-V": 0.61}, {"member": "MgF₂(110)", "note": "[Mg with 1 hfac] + Hhfac → [Mg with 2 hfac] + HF. hfac is hexafluoroacetylacetonate. By a learned potential, the surface with 2 hfac on its Mg atom and 2 F fewer is metastable by about 1.1 eV.", "r²SCAN+rVV10": 0.47, "HSE06-D3(BJ)": 0.62, "rev-vdW-DF2": 0.72, "RPBE": 1.94, "ωB97M-V": 0.45}, {"member": "NiF₂(110)", "note": "[Ni with 1 hfac] + Hhfac → [Ni with 2 hfac] + HF. With 2 hfac, a form with a ligand on a neighbouring atom may lie lower. hfac is hexafluoroacetylacetonate. Its own record lists a doubt.", "r²SCAN+rVV10": -0.16, "HSE06-D3(BJ)": 0.22, "rev-vdW-DF2": -0.05, "RPBE": 1.4, "ωB97M-V": -0.1}, {"member": "SnF₄(001)", "note": "[Sn with 3 hfac] + Hhfac → [Sn with 4 hfac] + HF. With 3 hfac, the Sn atom has moved 2.7 Å from its site, and is already partly removed. With 4 hfac, the Sn atom has moved 5.5 Å from its site, and is already partly removed. hfac is hexafluoroacetylacetonate. By a learned potential, the surface with 3 hfac on its Sn atom and 3 F fewer is metastable by about 0.5 eV. Its own record lists a doubt.", "r²SCAN+rVV10": 0.74, "HSE06-D3(BJ)": 0.75, "rev-vdW-DF2": 0.63, "ωB97M-V": 0.63}, {"member": "YF₃(010)", "note": "[Y with 2 hfac] + Hhfac → [Y with 3 hfac] + HF. With 3 hfac, a ligand is mainly bonded to a neighbouring Y atom. hfac is hexafluoroacetylacetonate. By a learned potential, the surface with 3 hfac on its Y atom and 3 F fewer is metastable by about 0.9 eV. Its own record lists a doubt.", "r²SCAN+rVV10": 0.78, "HSE06-D3(BJ)": 1.1, "rev-vdW-DF2": 1.11}, {"member": "YF₃(010) with one added YF₃ unit", "note": "[Y with 2 hfac] + Hhfac → [Y with 3 hfac] + HF. hfac is hexafluoroacetylacetonate.", "r²SCAN+rVV10": -0.32, "HSE06-D3(BJ)": -0.1, "rev-vdW-DF2": -0.02, "RPBE": 1.36, "ωB97M-V": -0.41}, {"member": "ZnF₂(101)", "note": "[Zn with 1 hfac] + Hhfac → [Zn with 2 hfac] + HF. hfac is hexafluoroacetylacetonate. By a learned potential, the surface with 2 hfac on its Zn atom and 2 F fewer is metastable by about 0.4 eV. Its own record lists a doubt.", "r²SCAN+rVV10": -0.45, "HSE06-D3(BJ)": -0.09, "rev-vdW-DF2": -0.07, "RPBE": 1.36, "ωB97M-V": -0.44}, {"member": "ZnF₂(110)", "note": "[Zn with 1 hfac] + Hhfac → [Zn with 2 hfac] + HF. hfac is hexafluoroacetylacetonate. By a learned potential, the surface with 2 hfac on its Zn atom and 2 F fewer is metastable by about 1.2 eV. Its own record lists a doubt.", "r²SCAN+rVV10": 0.23, "rev-vdW-DF2": 0.42, "RPBE": 1.71, "ωB97M-V": 0.19}, {"member": "ZnF₂(110) with one added ZnF₂ unit", "note": "[Zn with 1 hfac] + Hhfac → [Zn with 2 hfac] + HF. hfac is hexafluoroacetylacetonate. Its own record lists a doubt.", "r²SCAN+rVV10": -0.57, "HSE06-D3(BJ)": -0.33, "rev-vdW-DF2": -0.27, "RPBE": 0.99, "ωB97M-V": -0.58}, {"member": "amorphous AlF₃", "note": "[Al with 2 hfac] + Hhfac → [Al with 3 hfac] + HF. With 3 hfac, the Al atom has moved 2.3 Å from its site, and is already partly removed. hfac is hexafluoroacetylacetonate. Its own record lists a doubt.", "r²SCAN+rVV10": 0.6, "HSE06-D3(BJ)": 0.72, "rev-vdW-DF2": 0.71, "RPBE": 1.63, "ωB97M-V": 0.57}, {"member": "amorphous AlOF", "note": "No reliable value was found."}, {"member": "amorphous Al₂O₃ with 7.2 F per nm²", "note": "[Al with 2 hfac] + Hhfac → [Al with 3 hfac] + HF. With 2 hfac, the Al atom has moved 2.8 Å from its site. With 3 hfac, the Al atom has moved 2.4 Å from its site, and is already partly removed. hfac is hexafluoroacetylacetonate. By a learned potential, the surface with 3 hfac on its Al atom and 3 F fewer is metastable by about 0.5 eV. The whole face can rebuild to a lower form. Its own record lists a doubt.", "r²SCAN+rVV10": 1.17, "HSE06-D3(BJ)": 1.32, "rev-vdW-DF2": 1.38, "ωB97M-V": 1.22}, {"member": "amorphous GaF₃", "note": "[Ga with 2 hfac] + Hhfac → [Ga with 3 hfac] + HF. hfac is hexafluoroacetylacetonate. By a learned potential, the surface with 3 hfac on its Ga atom and 3 F fewer is metastable by about 1.3 eV. Its own record lists a doubt.", "r²SCAN+rVV10": 0.54, "HSE06-D3(BJ)": 1.07, "rev-vdW-DF2": 0.79, "RPBE": 2.85}, {"member": "amorphous HfF₄", "note": "[Hf with 3 hfac] + Hhfac → [Hf with 4 hfac] + HF. With 3 hfac, the Hf atom has moved 2.2 Å from its site. With 4 hfac, the Hf atom has moved 3.2 Å from its site, and is already partly removed. hfac is hexafluoroacetylacetonate. By a learned potential, the surface with 3 hfac on its Hf atom and 3 F fewer is metastable by about 0.8 eV. Its own record lists a doubt.", "r²SCAN+rVV10": 0.3, "HSE06-D3(BJ)": 0.38, "rev-vdW-DF2": 0.3, "RPBE": 0.54, "ωB97M-V": 0.27}, {"member": "amorphous HfOF₂", "note": "[Hf with 3 hfac] + Hhfac → [Hf with 4 hfac] + HF. It starts from a rebuilt surface, 0.24 eV below the prepared one in r²SCAN+rVV10, in which the Hf atom has moved 2.1 Å and has 6 F and 1 O as neighbours. With 3 hfac, the Hf atom has moved 2.4 Å from its place in the rebuilt surface. With 4 hfac, the Hf atom has moved 4.8 Å from its place in the rebuilt surface, and is already partly removed. hfac is hexafluoroacetylacetonate. By a learned potential, the surface with 3 hfac on its Hf atom and 3 F fewer is metastable by about 0.9 eV. Its own record lists a doubt.", "r²SCAN+rVV10": 0.63, "HSE06-D3(BJ)": 0.7, "RPBE": 0.4, "ωB97M-V": 0.6}, {"member": "amorphous HfO₂ with 6.7 F per nm²", "note": "[Hf with 3 hfac] + Hhfac → [Hf with 4 hfac] + HF. It starts from a rebuilt surface, 0.21 eV below the prepared one in r²SCAN+rVV10, in which the Hf atom has 5 F and 1 O as neighbours. An O and an F beside that atom have traded sites. With 3 hfac, 1 of the surface's own O has changed site. That state's energy includes this, on which the methods can differ much. With 4 hfac, 2 of the surface's own O have changed site. That state's energy includes this, on which the methods can differ much. hfac is hexafluoroacetylacetonate. By a learned potential, the surface with 3 hfac on its Hf atom and 3 F fewer is metastable by about 0.7 eV. The whole face can rebuild to a lower form. Its own record lists a doubt.", "r²SCAN+rVV10": 0.86, "rev-vdW-DF2": 1.26, "RPBE": 3.65, "ωB97M-V": 0.62}, {"member": "amorphous ZrF₄", "note": "[Zr with 3 hfac] + Hhfac → [Zr with 4 hfac] + HF. With 4 hfac, the Zr atom has moved 2.3 Å from its site, and is already partly removed. hfac is hexafluoroacetylacetonate. By a learned potential, the surface with 3 hfac on its Zr atom and 3 F fewer is metastable by about 0.6 eV. Its own record lists a doubt.", "HSE06-D3(BJ)": 0.9, "rev-vdW-DF2": 0.72, "RPBE": 0.79, "ωB97M-V": 1.03}, {"member": "fluorinated anatase TiO₂(101), with 10.3 F per nm²", "note": "[Ti with 3 hfac] + Hhfac → [Ti with 4 hfac] + HF. With 3 hfac, 1 of the surface's own O has changed site. That state's energy includes this, on which the methods can differ much. With 3 hfac, the Ti atom has moved 2.9 Å from its site, and is already partly removed. With 4 hfac, 1 of the surface's own O has changed site. That state's energy includes this, on which the methods can differ much. With 4 hfac, the Ti atom has moved 3.2 Å from its site, and is already partly removed. hfac is hexafluoroacetylacetonate. Its own record lists a doubt.", "r²SCAN+rVV10": 0.89, "HSE06-D3(BJ)": 1.41, "rev-vdW-DF2": 1.21, "RPBE": 3.07, "ωB97M-V": 0.98}, {"member": "fluorinated bixbyite In₂O₃(111), with 3.4 F per nm²", "note": "No reliable value was found."}, {"member": "fluorinated bixbyite Y₂O₃(111), with 3.1 F per nm²", "note": "[Y with 2 hfac] + Hhfac → [Y with 3 hfac] + HF. With 2 hfac, a ligand is mainly bonded to a neighbouring Y atom. hfac is hexafluoroacetylacetonate. By a learned potential, the surface with 3 hfac on its Y atom and 3 F fewer is metastable by about 1.6 eV.", "r²SCAN+rVV10": 0.73, "HSE06-D3(BJ)": 1.07, "rev-vdW-DF2": 1.06, "RPBE": 2.81, "ωB97M-V": 0.75}, {"member": "fluorinated monoclinic HfO₂(-111), with 18.3 F per nm²", "note": "[Hf with 3 hfac] + Hhfac → [Hf with 4 hfac] + HF. It starts from a rebuilt surface, 1.19 eV below the prepared one in r²SCAN+rVV10, in which the Hf atom has already come out onto the surface, 6.3 Å from its site, and has 6 F as neighbours. An O and an F have also traded sites 8 Å from that atom, which gives 0.2 eV of that gain. With 3 hfac, 1 of the surface's own O has changed site. That state's energy includes this, on which the methods can differ much. With 3 hfac, the Hf atom has moved 6.5 Å from its place in the rebuilt surface. With 4 hfac, 1 of the surface's own O has changed site. That state's energy includes this, on which the methods can differ much. With 4 hfac, the Hf atom has moved 2.4 Å from its place in the rebuilt surface, and is already partly removed. hfac is hexafluoroacetylacetonate. The whole face can rebuild to a lower form. Its own record lists a doubt.", "HSE06-D3(BJ)": 0.82, "rev-vdW-DF2": 0.74, "RPBE": 2.08}, {"member": "fluorinated monoclinic ZrO₂(-111), with 18.0 F per nm²", "note": "[Zr with 3 hfac] + Hhfac → [Zr with 4 hfac] + HF. It starts from a rebuilt surface, 0.85 eV below the prepared one in r²SCAN+rVV10, in which the Zr atom has already come out onto the surface, 6.4 Å from its site, and has 6 F as neighbours. An O and an F have also traded sites 8 Å from that atom, which gives 0.2 eV of that gain. With 3 hfac, 1 of the surface's own O has changed site. That state's energy includes this, on which the methods can differ much. With 3 hfac, the Zr atom has moved 6.5 Å from its place in the rebuilt surface. With 4 hfac, 1 of the surface's own O has changed site. That state's energy includes this, on which the methods can differ much. With 4 hfac, the Zr atom has moved 2.4 Å from its place in the rebuilt surface, and is already partly removed. hfac is hexafluoroacetylacetonate. The whole face can rebuild to a lower form. Its own record lists a doubt.", "r²SCAN+rVV10": 0.49, "HSE06-D3(BJ)": 0.7, "rev-vdW-DF2": 0.65, "RPBE": 1.87, "ωB97M-V": 0.44}, {"member": "fluorinated rutile SnO₂(110), with 9.3 F per nm²", "note": "[Sn with 3 hfac] + Hhfac → [Sn with 4 hfac] + HF. With 3 hfac, 2 of the surface's own O have changed site. That state's energy includes this, on which the methods can differ much. With 3 hfac, the Sn atom has moved 6.3 Å from its site, and is already partly removed. With 4 hfac, 2 of the surface's own O have changed site. That state's energy includes this, on which the methods can differ much. With 4 hfac, the Sn atom has moved 5.6 Å from its site, and is already partly removed. hfac is hexafluoroacetylacetonate. By a learned potential, the surface with 3 hfac on its Sn atom and 3 F fewer is metastable by about 1.4 eV. Its own record lists a doubt.", "r²SCAN+rVV10": 1.0, "HSE06-D3(BJ)": 1.5, "rev-vdW-DF2": 1.15, "RPBE": 3.0, "ωB97M-V": 1.03}, {"member": "fluorinated wurtzite ZnO(10-10), with 11.9 F per nm²", "note": "[Zn with 1 hfac] + Hhfac → [Zn with 2 hfac] + HF. With 1 hfac, 1 of the surface's own O has changed site. That state's energy includes this, on which the methods can differ much. With 2 hfac, 1 of the surface's own O has changed site. That state's energy includes this, on which the methods can differ much. hfac is hexafluoroacetylacetonate. The whole face can rebuild to a lower form. Its own record lists a doubt.", "r²SCAN+rVV10": -0.36, "HSE06-D3(BJ)": -0.18, "rev-vdW-DF2": -0.08, "RPBE": 1.37, "ωB97M-V": -0.36}, {"member": "fluorinated α-Al₂O₃(0001), with 10.2 F per nm²", "note": "[Al with 2 hfac] + Hhfac → [Al with 3 hfac] + HF. It starts from a rebuilt surface, 0.97 eV below the prepared one in r²SCAN+rVV10, in which the Al atom has moved 5.5 Å and has 3 F and 3 O as neighbours. With 3 hfac, 1 of the surface's own F has gone to a new site, and that state's energy includes this, on which the methods can differ much. hfac is hexafluoroacetylacetonate. By a learned potential, the surface with 2 hfac on its Al atom and 2 F fewer is metastable by about 0.5 eV. Its own record lists a doubt.", "r²SCAN+rVV10": 0.15, "ωB97M-V": 0.1}, {"member": "fluorinated α-Al₂O₃(0001), with 15.3 F per nm²", "note": "[Al with 2 hfac] + Hhfac → [Al with 3 hfac] + HF. With 2 hfac, the Al atom has moved 3.1 Å from its site, and is already partly removed. With 3 hfac, the Al atom has moved 5.8 Å from its site, and is already partly removed. hfac is hexafluoroacetylacetonate. Its own record lists a doubt.", "r²SCAN+rVV10": 0.17, "HSE06-D3(BJ)": 0.32, "rev-vdW-DF2": 0.25, "RPBE": 0.37, "ωB97M-V": 0.16}, {"member": "fluorinated β-Ga₂O₃(010), with 11.6 F per nm²", "note": "[Ga with 2 hfac] + Hhfac → [Ga with 3 hfac] + HF. With 3 hfac, the Ga atom has moved 5.3 Å from its site, and is already partly removed. hfac is hexafluoroacetylacetonate. By a learned potential, the surface with 3 hfac on its Ga atom and 3 F fewer is metastable by about 2.5 eV. The whole face can rebuild to a lower form. Its own record lists a doubt.", "r²SCAN+rVV10": 0.62, "HSE06-D3(BJ)": 0.59, "rev-vdW-DF2": 0.55, "RPBE": 1.08, "ωB97M-V": 0.48}, {"member": "α-AlF₃(01-12) at its fivefold site", "note": "[Al with 2 hfac] + Hhfac → [Al with 3 hfac] + HF. hfac is hexafluoroacetylacetonate. By a learned potential, the surface with 3 hfac on its Al atom and 3 F fewer is metastable by about 3.6 eV.", "r²SCAN+rVV10": 0.99, "HSE06-D3(BJ)": 1.04, "RPBE": 1.24}, {"member": "α-AlF₃(01-12) at its sixfold site", "note": "[Al with 2 hfac] + Hhfac → [Al with 3 hfac] + HF. With 3 hfac, the Al atom has moved 2.0 Å from its site, and is already partly removed. hfac is hexafluoroacetylacetonate. By a learned potential, the surface with 3 hfac on its Al atom and 3 F fewer is metastable by about 2.2 eV. Its own record lists a doubt.", "r²SCAN+rVV10": 1.12, "HSE06-D3(BJ)": 1.16, "rev-vdW-DF2": 1.21, "RPBE": 1.93}, {"member": "α-AlF₃(01-12) with one added AlF₃ unit", "note": "[Al with 2 hfac] + Hhfac → [Al with 3 hfac] + HF. hfac is hexafluoroacetylacetonate. Its own record lists a doubt.", "r²SCAN+rVV10": -0.4, "HSE06-D3(BJ)": 0.0, "rev-vdW-DF2": -0.02, "ωB97M-V": -0.31}, {"member": "α-AlF₃(11-20)", "note": "[Al with 2 hfac] + Hhfac → [Al with 3 hfac] + HF. hfac is hexafluoroacetylacetonate. By a learned potential, the surface with 3 hfac on its Al atom and 3 F fewer is metastable by about 2.4 eV.", "HSE06-D3(BJ)": 1.59, "rev-vdW-DF2": 1.36, "RPBE": 3.22}, {"member": "β-PbF₂(111)", "note": "One of its states wasn't found as a sound minimum, though it may have one."}, {"member": "β-ZrF₄(-111)", "note": "[Zr with 3 hfac] + Hhfac → [Zr with 4 hfac] + HF. With 3 hfac, the Zr atom has moved 2.3 Å from its site, and is already partly removed. With 4 hfac, the Zr atom has moved 4.6 Å from its site, and is already partly removed. hfac is hexafluoroacetylacetonate. By a learned potential, the surface with 3 hfac on its Zr atom and 3 F fewer is metastable by about 0.4 eV. Its own record lists a doubt.", "r²SCAN+rVV10": 1.03, "HSE06-D3(BJ)": 0.75, "rev-vdW-DF2": 0.71, "RPBE": 0.1, "ωB97M-V": 1.09}, {"member": "β-ZrF₄(100)", "note": "[Zr with 3 hfac] + Hhfac → [Zr with 4 hfac] + HF. With 4 hfac, the Zr atom has moved 3.0 Å from its site, and is already partly removed. hfac is hexafluoroacetylacetonate. By a learned potential, the surface with 4 hfac on its Zr atom and 4 F fewer is metastable by about 0.4 eV. Its own record lists a doubt.", "r²SCAN+rVV10": 0.86, "ωB97M-V": 0.73}, {"member": "β-ZrF₄(100) with one added ZrF₄ unit", "note": "[Zr with 3 hfac] + Hhfac → [Zr with 4 hfac] + HF. It starts from a rebuilt surface, 0.06 eV below the prepared one in r²SCAN+rVV10, in which the Zr atom has 6 F as neighbours. HSE06-D3(BJ), rev-vdW-DF2 and above all RPBE put the prepared surface below the rebuilt one, which shifts their values wherever only one side is rebuilt. With 3 hfac, 1 of the surface's own F has gone to a new site, and that state's energy includes this, on which the methods can differ much. hfac is hexafluoroacetylacetonate. Its own record lists a doubt.", "r²SCAN+rVV10": 0.43, "HSE06-D3(BJ)": 0.7, "rev-vdW-DF2": 0.66, "RPBE": 1.89, "ωB97M-V": 0.42}]}, {"quantity": "the energy for the atom to leave with its ligands, in eV", "methods_and_checks": ["A model of a step in thermal atomic layer etching. Materials and reagents are varied systematically, so this pair needn't be a known or workable etch. Each value is the energy of its equation's right side less the left, so a large positive one is a very unfavourable step. What isn't in square brackets is a gas. Each gas is the one written molecule, though some would condense or form dimers, as those of Al and Ga do strongly. Plane-wave PAW DFT, with no zero-point terms. Learned potentials proposed the structures, r²SCAN+rVV10 converged them, and any other method is a single point on those. RPBE has no dispersion term, so can put a state that dispersion binds, as it does a large adsorbed molecule, far too high. This sort missed our check against the temperatures at which chlorosilanes and TiCl₄ begin to etch fluoride powders, which tests only an order. Over 17 cases, the energy of an atom's whole removal from one flat face in r²SCAN+rVV10 put 28 of 38 like pairs (74%) in the measured order, where the mark was 75% and chance gives 50%. Those cases rest on seven slabs, and no other ligand or sort of surface was tested. With two or more ligands on the atom, one search alone can miss a far lower form. "], "members": [{"member": "CaF₂(111)", "note": "[Ca with 2 hfac] → [vacancy] + Ca(hfac)₂.", "r²SCAN+rVV10": 4.99, "HSE06-D3(BJ)": 4.66, "rev-vdW-DF2": 4.13, "RPBE": 1.2, "ωB97M-V": 4.95}, {"member": "CdF₂(111)", "note": "[Cd with 2 hfac] → [vacancy] + Cd(hfac)₂.", "r²SCAN+rVV10": 4.1, "HSE06-D3(BJ)": 3.17, "rev-vdW-DF2": 2.77, "RPBE": -0.72, "ωB97M-V": 3.95}, {"member": "CoF₂(110)", "note": "[Co with 2 hfac] → [vacancy] + Co(hfac)₂. With 2 hfac, a form with a ligand on a neighbouring atom may lie lower. In r²SCAN+rVV10 another spin of Co(hfac)₂ lies within 0.3 eV, which the other methods didn't calculate and may prefer. In r²SCAN+rVV10 the vacancy can heal by 0.5 eV. HSE06-D3(BJ), RPBE and rev-vdW-DF2 are less sure here.", "r²SCAN+rVV10": 3.32, "HSE06-D3(BJ)": 2.4, "rev-vdW-DF2": 2.15, "RPBE": -1.46}, {"member": "CrF₃(01-12) at its fivefold site", "note": "[Cr with 3 hfac] → [vacancy] + Cr(hfac)₃. With 3 hfac, the Cr atom has moved 3.0 Å from its site, and is already partly removed. By a learned potential, the surface with 3 hfac on its Cr atom and 3 F fewer is metastable by about 2.0 eV. In r²SCAN+rVV10 the vacancy can heal by 1.5 eV. HSE06-D3(BJ) and rev-vdW-DF2 are less sure here. Its own record lists a doubt. ", "r²SCAN+rVV10": 3.59, "HSE06-D3(BJ)": 2.76, "rev-vdW-DF2": 2.39}, {"member": "FeF₃(01-12) at its fivefold site", "note": "[Fe with 3 hfac] → [vacancy] + Fe(hfac)₃. In r²SCAN+rVV10 another spin of Fe(hfac)₃ lies within 0.3 eV, which the other methods didn't calculate and may prefer. In r²SCAN+rVV10 the vacancy can heal by 0.5 eV. HSE06-D3(BJ) is less sure here. Its own record lists a doubt.", "r²SCAN+rVV10": 2.91, "rev-vdW-DF2": 1.72, "ωB97M-V": 2.79}, {"member": "GaF₃(01-12) at its fivefold site", "note": "[Ga with 3 hfac] → [vacancy] + Ga(hfac)₃. By a learned potential, the surface with 3 hfac on its Ga atom and 3 F fewer is metastable by about 2.7 eV. In r²SCAN+rVV10 the vacancy can heal by 1.1 eV. Its own record lists a doubt.", "r²SCAN+rVV10": 2.9, "HSE06-D3(BJ)": 1.75, "rev-vdW-DF2": 1.49, "ωB97M-V": 2.76}, {"member": "GaF₃(01-12) at its sixfold site", "note": "[Ga with 3 hfac] → [vacancy] + Ga(hfac)₃. With 3 hfac, the Ga atom has moved 2.1 Å from its site, and is already partly removed. By a learned potential, the surface with 3 hfac on its Ga atom and 3 F fewer is metastable by about 1.4 eV. In r²SCAN+rVV10 the vacancy can heal by 1.0 eV. Its own record lists a doubt.", "r²SCAN+rVV10": 3.11, "HSE06-D3(BJ)": 2.0, "rev-vdW-DF2": 1.64, "ωB97M-V": 2.92}, {"member": "GaF₃(01-12) with one added GaF₃ unit", "note": "[Ga with 3 hfac] → [vacancy] + Ga(hfac)₃. With 3 hfac, the Ga atom has moved 3.3 Å from its site, and is already partly removed. By a learned potential, the surface with 3 hfac on its Ga atom and 3 F fewer is metastable by about 0.4 eV.", "HSE06-D3(BJ)": 1.65, "rev-vdW-DF2": 1.56, "RPBE": -1.75, "ωB97M-V": 2.47}, {"member": "HfF₄(-111)", "note": "[Hf with 4 hfac] → [vacancy] + Hf(hfac)₄. With 4 hfac, the Hf atom has moved 4.3 Å from its site, and is already partly removed. By a learned potential, the surface with 4 hfac on its Hf atom and 4 F fewer is metastable by about 1.0 eV. This slab ends otherwise than ZrF₄'s of the same face, with two terminal F on the site for one, so their difference isn't the element's.", "r²SCAN+rVV10": 1.58, "HSE06-D3(BJ)": 1.1, "rev-vdW-DF2": 0.91, "RPBE": -1.44, "ωB97M-V": 1.5}, {"member": "HfF₄(100)", "note": "[Hf with 4 hfac] → [vacancy] + Hf(hfac)₄. With 4 hfac, the Hf atom has moved 3.4 Å from its site, and is already partly removed. By a learned potential, the surface with 4 hfac on its Hf atom and 4 F fewer is metastable by about 0.2 eV. Its own record lists a doubt.", "r²SCAN+rVV10": 2.54, "rev-vdW-DF2": 1.04, "ωB97M-V": 2.57}, {"member": "HfF₄(100) with one added HfF₄ unit", "note": "[Hf with 4 hfac] → [vacancy] + Hf(hfac)₄. It starts from a rebuilt surface, 0.09 eV below the prepared one in r²SCAN+rVV10, in which the Hf atom has 6 F as neighbours. HSE06-D3(BJ), rev-vdW-DF2 and above all RPBE put the prepared surface below the rebuilt one, which shifts their values wherever only one side is rebuilt. Its own record lists a doubt.", "r²SCAN+rVV10": 2.42, "HSE06-D3(BJ)": 1.42, "rev-vdW-DF2": 1.18, "ωB97M-V": 2.4}, {"member": "InF₃(01-12)", "note": "[In with 3 hfac] → [vacancy] + In(hfac)₃. With 3 hfac, the In atom has moved 5.3 Å from its site, and is already partly removed. By a learned potential, the surface with 3 hfac on its In atom and 3 F fewer is metastable by about 0.4 eV. Its own record lists a doubt.", "r²SCAN+rVV10": 2.68, "rev-vdW-DF2": 1.5, "RPBE": -2.48, "ωB97M-V": 2.53}, {"member": "LaF₃(0001)", "note": "[La with 3 hfac] → [vacancy] + La(hfac)₃. By a learned potential, the surface with 3 hfac on its La atom and 3 F fewer is metastable by about 0.9 eV. Its own record lists a doubt.", "r²SCAN+rVV10": 5.39, "HSE06-D3(BJ)": 4.22, "rev-vdW-DF2": 3.82, "RPBE": -2.15, "ωB97M-V": 5.58}, {"member": "LiF(100)", "note": "[Li with 1 hfac] → [vacancy] + Li(hfac).", "r²SCAN+rVV10": 2.43, "HSE06-D3(BJ)": 2.6, "rev-vdW-DF2": 2.08, "RPBE": 1.11, "ωB97M-V": 2.35}, {"member": "MgF₂(110)", "note": "[Mg with 2 hfac] → [vacancy] + Mg(hfac)₂. By a learned potential, the surface with 2 hfac on its Mg atom and 2 F fewer is metastable by about 1.1 eV. In r²SCAN+rVV10 the vacancy can heal by 1.0 eV.", "r²SCAN+rVV10": 4.53, "HSE06-D3(BJ)": 3.98, "rev-vdW-DF2": 3.47, "RPBE": 0.32, "ωB97M-V": 4.32}, {"member": "NiF₂(110)", "note": "[Ni with 2 hfac] → [vacancy] + Ni(hfac)₂. With 2 hfac, a form with a ligand on a neighbouring atom may lie lower. In r²SCAN+rVV10 another spin of Ni(hfac)₂ lies within 0.3 eV, which the other methods didn't calculate and may prefer. The Ni ion's spin changes, on which methods differ much. In r²SCAN+rVV10 the vacancy can heal by 0.9 eV. HSE06-D3(BJ) is less sure here. Its own record lists a doubt.", "r²SCAN+rVV10": 4.59, "HSE06-D3(BJ)": 3.74, "rev-vdW-DF2": 2.46, "RPBE": -1.04, "ωB97M-V": 4.77}, {"member": "SnF₄(001)", "note": "[Sn with 4 hfac] → [vacancy] + Sn(hfac)₄. With 4 hfac, the Sn atom has moved 5.5 Å from its site, and is already partly removed. Its own record lists a doubt.", "r²SCAN+rVV10": 2.33, "HSE06-D3(BJ)": 1.62, "rev-vdW-DF2": 1.33, "RPBE": -1.64, "ωB97M-V": 2.25}, {"member": "YF₃(010)", "note": "[Y with 3 hfac] → [vacancy] + Y(hfac)₃. With 3 hfac, a ligand is mainly bonded to a neighbouring Y atom. By a learned potential, the surface with 3 hfac on its Y atom and 3 F fewer is metastable by about 0.9 eV. Its own record lists a doubt.", "r²SCAN+rVV10": 4.47, "HSE06-D3(BJ)": 3.25, "ωB97M-V": 4.54}, {"member": "YF₃(010) with one added YF₃ unit", "note": "[Y with 3 hfac] → [vacancy] + Y(hfac)₃.", "r²SCAN+rVV10": 2.78, "HSE06-D3(BJ)": 2.18, "rev-vdW-DF2": 1.84, "RPBE": -1.74, "ωB97M-V": 2.78}, {"member": "ZnF₂(101)", "note": "[Zn with 2 hfac] → [vacancy] + Zn(hfac)₂. By a learned potential, the surface with 2 hfac on its Zn atom and 2 F fewer is metastable by about 0.4 eV. Its own record lists a doubt.", "r²SCAN+rVV10": 3.55, "HSE06-D3(BJ)": 2.77, "rev-vdW-DF2": 2.48, "RPBE": -0.5, "ωB97M-V": 3.36}, {"member": "ZnF₂(110)", "note": "[Zn with 2 hfac] → [vacancy] + Zn(hfac)₂. By a learned potential, the surface with 2 hfac on its Zn atom and 2 F fewer is metastable by about 1.2 eV. In r²SCAN+rVV10 the vacancy can heal by 0.7 eV. Its own record lists a doubt.", "r²SCAN+rVV10": 3.11, "HSE06-D3(BJ)": 2.16, "rev-vdW-DF2": 1.93, "ωB97M-V": 2.92}, {"member": "ZnF₂(110) with one added ZnF₂ unit", "note": "[Zn with 2 hfac] → [vacancy] + Zn(hfac)₂. Its own record lists a doubt.", "r²SCAN+rVV10": 2.77, "HSE06-D3(BJ)": 2.01, "rev-vdW-DF2": 1.78, "RPBE": -0.98, "ωB97M-V": 2.59}, {"member": "amorphous AlF₃", "note": "[Al with 3 hfac] → [vacancy] + Al(hfac)₃. With 3 hfac, the Al atom has moved 2.3 Å from its site, and is already partly removed. Its own record lists a doubt.", "r²SCAN+rVV10": 2.88, "HSE06-D3(BJ)": 2.24, "rev-vdW-DF2": 2.13, "RPBE": -0.76, "ωB97M-V": 2.75}, {"member": "amorphous AlOF", "note": "[Al with 3 hfac] → [vacancy] + Al(hfac)₃. It starts from a rebuilt surface, 0.21 eV below the prepared one in r²SCAN+rVV10, in which the Al atom has 4 F and 2 O as neighbours. An O and an F have also traded sites about 5 Å from that atom, which gives 0.05 eV of that gain. With 3 hfac, 1 of the surface's own O has changed site. That state's energy includes this, on which the methods can differ much. With 3 hfac, the Al atom has moved 5.4 Å from its place in the rebuilt surface, and is already partly removed. Around the vacancy, 1 of the surface's own O has changed site. That state's energy includes this, on which the methods can differ much. By a learned potential, the surface with 3 hfac on its Al atom and 3 F fewer is metastable by about 0.6 eV. In r²SCAN+rVV10 the vacancy can heal by 0.8 eV. Its own record lists a doubt.", "HSE06-D3(BJ)": 2.45, "rev-vdW-DF2": 1.9, "RPBE": -1.39, "ωB97M-V": 2.83}, {"member": "amorphous Al₂O₃ with 7.2 F per nm²", "note": "[Al with 3 hfac] → [vacancy] + Al(hfac)₃. With 3 hfac, the Al atom has moved 2.4 Å from its site, and is already partly removed. By a learned potential, the surface with 3 hfac on its Al atom and 3 F fewer is metastable by about 0.5 eV. The whole face can rebuild to a lower form. Its own record lists a doubt.", "r²SCAN+rVV10": 1.86, "HSE06-D3(BJ)": 1.4, "rev-vdW-DF2": 1.1, "RPBE": -2.09, "ωB97M-V": 1.79}, {"member": "amorphous GaF₃", "note": "[Ga with 3 hfac] → [vacancy] + Ga(hfac)₃. By a learned potential, the surface with 3 hfac on its Ga atom and 3 F fewer is metastable by about 1.3 eV. In r²SCAN+rVV10 the vacancy can heal by 0.1 eV. Its own record lists a doubt.", "r²SCAN+rVV10": 1.77, "HSE06-D3(BJ)": 0.74, "rev-vdW-DF2": 0.76, "RPBE": -3.05, "ωB97M-V": 1.72}, {"member": "amorphous HfF₄", "note": "[Hf with 4 hfac] → [vacancy] + Hf(hfac)₄. With 4 hfac, the Hf atom has moved 3.2 Å from its site, and is already partly removed. By a learned potential, the surface with 4 hfac on its Hf atom and 4 F fewer is metastable by about 0.3 eV. Its own record lists a doubt.", "r²SCAN+rVV10": 2.2, "HSE06-D3(BJ)": 1.42, "rev-vdW-DF2": 1.18, "RPBE": -2.42, "ωB97M-V": 2.18}, {"member": "amorphous HfOF₂", "note": "[Hf with 4 hfac] → [vacancy] + Hf(hfac)₄. It starts from a rebuilt surface, 0.24 eV below the prepared one in r²SCAN+rVV10, in which the Hf atom has moved 2.1 Å and has 6 F and 1 O as neighbours. With 4 hfac, the Hf atom has moved 4.8 Å from its place in the rebuilt surface, and is already partly removed. By a learned potential, the surface with 4 hfac on its Hf atom and 4 F fewer is metastable by about 0.6 eV. Its own record lists a doubt.", "r²SCAN+rVV10": 2.29, "HSE06-D3(BJ)": 1.4, "rev-vdW-DF2": 1.21, "RPBE": -2.62, "ωB97M-V": 2.31}, {"member": "amorphous HfO₂ with 6.7 F per nm²", "note": "[Hf with 4 hfac] → [vacancy] + Hf(hfac)₄. It starts from a rebuilt surface, 0.21 eV below the prepared one in r²SCAN+rVV10, in which the Hf atom has 5 F and 1 O as neighbours. An O and an F beside that atom have traded sites. With 4 hfac, 2 of the surface's own O have changed site. That state's energy includes this, on which the methods can differ much. Around the vacancy, 1 of the surface's own O has changed site. That state's energy includes this, on which the methods can differ much. By a learned potential, the surface with 4 hfac on its Hf atom and 4 F fewer is metastable by about 0.5 eV. The whole face can rebuild to a lower form. Its own record lists a doubt.", "r²SCAN+rVV10": 3.53, "HSE06-D3(BJ)": 2.68, "rev-vdW-DF2": 1.99, "RPBE": -3.55, "ωB97M-V": 3.85}, {"member": "amorphous ZrF₄", "note": "[Zr with 4 hfac] → [vacancy] + Zr(hfac)₄. With 4 hfac, the Zr atom has moved 2.3 Å from its site, and is already partly removed. By a learned potential, the surface with 4 hfac on its Zr atom and 4 F fewer is metastable by about 0.3 eV. Its own record lists a doubt.", "r²SCAN+rVV10": 1.81, "ωB97M-V": 1.68}, {"member": "fluorinated anatase TiO₂(101), with 10.3 F per nm²", "note": "[Ti with 4 hfac] → [vacancy] + Ti(hfac)₄. With 4 hfac, 1 of the surface's own O has changed site. That state's energy includes this, on which the methods can differ much. With 4 hfac, the Ti atom has moved 3.2 Å from its site, and is already partly removed. Around the vacancy, 1 of the surface's own O has changed site. That state's energy includes this, on which the methods can differ much. Its own record lists a doubt.", "r²SCAN+rVV10": 2.52, "HSE06-D3(BJ)": 1.92, "rev-vdW-DF2": 1.42, "RPBE": -2.98, "ωB97M-V": 2.52}, {"member": "fluorinated bixbyite In₂O₃(111), with 3.4 F per nm²", "note": "No reliable value was found."}, {"member": "fluorinated bixbyite Y₂O₃(111), with 3.1 F per nm²", "note": "[Y with 3 hfac] → [vacancy] + Y(hfac)₃. By a learned potential, the surface with 3 hfac on its Y atom and 3 F fewer is metastable by about 1.6 eV.", "r²SCAN+rVV10": 6.16, "HSE06-D3(BJ)": 5.48, "rev-vdW-DF2": 4.79, "RPBE": -0.36, "ωB97M-V": 6.32}, {"member": "fluorinated monoclinic HfO₂(-111), with 18.3 F per nm²", "note": "[Hf with 4 hfac] → [vacancy] + Hf(hfac)₄. It starts from a rebuilt surface, 1.19 eV below the prepared one in r²SCAN+rVV10, in which the Hf atom has already come out onto the surface, 6.3 Å from its site, and has 6 F as neighbours. An O and an F have also traded sites 8 Å from that atom, which gives 0.2 eV of that gain. With 4 hfac, 1 of the surface's own O has changed site. That state's energy includes this, on which the methods can differ much. With 4 hfac, the Hf atom has moved 2.4 Å from its place in the rebuilt surface, and is already partly removed. The whole face can rebuild to a lower form. Its own record lists a doubt.", "r²SCAN+rVV10": 2.8, "HSE06-D3(BJ)": 2.11, "rev-vdW-DF2": 1.58, "RPBE": -2.66, "ωB97M-V": 2.82}, {"member": "fluorinated monoclinic ZrO₂(-111), with 18.0 F per nm²", "note": "[Zr with 4 hfac] → [vacancy] + Zr(hfac)₄. It starts from a rebuilt surface, 0.85 eV below the prepared one in r²SCAN+rVV10, in which the Zr atom has already come out onto the surface, 6.4 Å from its site, and has 6 F as neighbours. An O and an F have also traded sites 8 Å from that atom, which gives 0.2 eV of that gain. With 4 hfac, 1 of the surface's own O has changed site. That state's energy includes this, on which the methods can differ much. With 4 hfac, the Zr atom has moved 2.4 Å from its place in the rebuilt surface, and is already partly removed. The whole face can rebuild to a lower form. Its own record lists a doubt.", "r²SCAN+rVV10": 2.71, "HSE06-D3(BJ)": 2.18, "rev-vdW-DF2": 1.64, "RPBE": -2.47, "ωB97M-V": 2.78}, {"member": "fluorinated rutile SnO₂(110), with 9.3 F per nm²", "note": "[Sn with 4 hfac] → [vacancy] + Sn(hfac)₄. With 4 hfac, 2 of the surface's own O have changed site. That state's energy includes this, on which the methods can differ much. With 4 hfac, the Sn atom has moved 5.6 Å from its site, and is already partly removed. By a learned potential, the surface with 4 hfac on its Sn atom and 4 F fewer is metastable by about 0.6 eV. Its own record lists a doubt.", "r²SCAN+rVV10": 3.29, "HSE06-D3(BJ)": 2.49, "rev-vdW-DF2": 1.94, "ωB97M-V": 3.44}, {"member": "fluorinated wurtzite ZnO(10-10), with 11.9 F per nm²", "note": "[Zn with 2 hfac] → [vacancy] + Zn(hfac)₂. With 2 hfac, 1 of the surface's own O has changed site. That state's energy includes this, on which the methods can differ much. Around the vacancy, 1 of the surface's own O has changed site. That state's energy includes this, on which the methods can differ much. The whole face can rebuild to a lower form. Its own record lists a doubt.", "rev-vdW-DF2": 1.59, "RPBE": -1.46, "ωB97M-V": 2.45}, {"member": "fluorinated α-Al₂O₃(0001), with 10.2 F per nm²", "note": "[Al with 3 hfac] → [vacancy] + Al(hfac)₃. It starts from a rebuilt surface, 0.97 eV below the prepared one in r²SCAN+rVV10, in which the Al atom has moved 5.5 Å and has 3 F and 3 O as neighbours. With 3 hfac, 1 of the surface's own F has gone to a new site, and that state's energy includes this, on which the methods can differ much. Its own record lists a doubt.", "r²SCAN+rVV10": 3.72, "HSE06-D3(BJ)": 3.04, "rev-vdW-DF2": 2.72, "ωB97M-V": 3.74}, {"member": "fluorinated α-Al₂O₃(0001), with 15.3 F per nm²", "note": "[Al with 3 hfac] → [vacancy] + Al(hfac)₃. With 3 hfac, the Al atom has moved 5.8 Å from its site, and is already partly removed. Its own record lists a doubt.", "r²SCAN+rVV10": 1.23, "HSE06-D3(BJ)": 0.98, "rev-vdW-DF2": 0.82, "ωB97M-V": 1.25}, {"member": "fluorinated β-Ga₂O₃(010), with 11.6 F per nm²", "note": "[Ga with 3 hfac] → [vacancy] + Ga(hfac)₃. With 3 hfac, the Ga atom has moved 5.3 Å from its site, and is already partly removed. By a learned potential, the surface with 3 hfac on its Ga atom and 3 F fewer is metastable by about 2.5 eV. In r²SCAN+rVV10 the vacancy can heal by 1.2 eV. The whole face can rebuild to a lower form. Its own record lists a doubt.", "r²SCAN+rVV10": 3.21, "HSE06-D3(BJ)": 2.35, "rev-vdW-DF2": 2.06, "RPBE": -1.82, "ωB97M-V": 3.25}, {"member": "α-AlF₃(01-12) at its fivefold site", "note": "[Al with 3 hfac] → [vacancy] + Al(hfac)₃. By a learned potential, the surface with 3 hfac on its Al atom and 3 F fewer is metastable by about 3.6 eV. In r²SCAN+rVV10 the vacancy can heal by 0.7 eV.", "r²SCAN+rVV10": 3.52, "HSE06-D3(BJ)": 2.35, "rev-vdW-DF2": 2.26, "RPBE": -1.88, "ωB97M-V": 3.27}, {"member": "α-AlF₃(01-12) at its sixfold site", "note": "[Al with 3 hfac] → [vacancy] + Al(hfac)₃. With 3 hfac, the Al atom has moved 2.0 Å from its site, and is already partly removed. By a learned potential, the surface with 3 hfac on its Al atom and 3 F fewer is metastable by about 2.2 eV. In r²SCAN+rVV10 the vacancy can heal by 0.8 eV. Its own record lists a doubt.", "r²SCAN+rVV10": 4.25, "HSE06-D3(BJ)": 3.15, "rev-vdW-DF2": 2.88, "RPBE": -1.38, "ωB97M-V": 4.04}, {"member": "α-AlF₃(01-12) with one added AlF₃ unit", "note": "[Al with 3 hfac] → [vacancy] + Al(hfac)₃. Its own record lists a doubt.", "r²SCAN+rVV10": 3.92, "HSE06-D3(BJ)": 2.73, "rev-vdW-DF2": 2.64, "ωB97M-V": 3.58}, {"member": "α-AlF₃(11-20)", "note": "[Al with 3 hfac] → [vacancy] + Al(hfac)₃. By a learned potential, the surface with 3 hfac on its Al atom and 3 F fewer is metastable by about 2.4 eV. In r²SCAN+rVV10 the vacancy can heal by 0.9 eV.", "r²SCAN+rVV10": 3.62, "HSE06-D3(BJ)": 2.36, "rev-vdW-DF2": 2.25, "RPBE": -2.41, "ωB97M-V": 3.42}, {"member": "β-PbF₂(111)", "note": "One of its states wasn't found as a sound minimum, though it may have one."}, {"member": "β-ZrF₄(-111)", "note": "[Zr with 4 hfac] → [vacancy] + Zr(hfac)₄. With 4 hfac, the Zr atom has moved 4.6 Å from its site, and is already partly removed. Its own record lists a doubt.", "r²SCAN+rVV10": 1.21, "HSE06-D3(BJ)": 1.1, "rev-vdW-DF2": 0.83, "RPBE": -0.85, "ωB97M-V": 1.07}, {"member": "β-ZrF₄(100)", "note": "[Zr with 4 hfac] → [vacancy] + Zr(hfac)₄. With 4 hfac, the Zr atom has moved 3.0 Å from its site, and is already partly removed. By a learned potential, the surface with 4 hfac on its Zr atom and 4 F fewer is metastable by about 0.4 eV. Its own record lists a doubt.", "r²SCAN+rVV10": 2.35, "HSE06-D3(BJ)": 1.0, "ωB97M-V": 2.44}, {"member": "β-ZrF₄(100) with one added ZrF₄ unit", "note": "[Zr with 4 hfac] → [vacancy] + Zr(hfac)₄. It starts from a rebuilt surface, 0.06 eV below the prepared one in r²SCAN+rVV10, in which the Zr atom has 6 F as neighbours. HSE06-D3(BJ), rev-vdW-DF2 and above all RPBE put the prepared surface below the rebuilt one, which shifts their values wherever only one side is rebuilt. Its own record lists a doubt.", "r²SCAN+rVV10": 2.28, "HSE06-D3(BJ)": 1.36, "rev-vdW-DF2": 1.12, "RPBE": -2.95, "ωB97M-V": 2.24}]}, {"quantity": "the energy of the whole removal from this site, in eV", "methods_and_checks": ["A model of a step in thermal atomic layer etching. Materials and reagents are varied systematically, so this pair needn't be a known or workable etch. Each value is the energy of its equation's right side less the left, so a large positive one is a very unfavourable step. What isn't in square brackets is a gas. Each gas is the one written molecule, though some would condense or form dimers, as those of Al and Ga do strongly. Plane-wave PAW DFT, with no zero-point terms. Learned potentials proposed the structures, r²SCAN+rVV10 converged them, and any other method is a single point on those. RPBE has no dispersion term, so can put a state that dispersion binds, as it does a large adsorbed molecule, far too high. This sort missed our check against the temperatures at which chlorosilanes and TiCl₄ begin to etch fluoride powders, which tests only an order. Over 17 cases, the energy of an atom's whole removal from one flat face in r²SCAN+rVV10 put 28 of 38 like pairs (74%) in the measured order, where the mark was 75% and chance gives 50%. Those cases rest on seven slabs, and no other ligand or sort of surface was tested. With two or more ligands on the atom, one search alone can miss a far lower form. "], "members": [{"member": "CaF₂(111)", "note": "[surface] + 2 Hhfac → [vacancy] + Ca(hfac)₂ + 2 HF.", "r²SCAN+rVV10": 4.86, "HSE06-D3(BJ)": 4.69, "rev-vdW-DF2": 4.43, "RPBE": 3.4, "ωB97M-V": 4.86}, {"member": "CdF₂(111)", "note": "[surface] + 2 Hhfac → [vacancy] + Cd(hfac)₂ + 2 HF.", "r²SCAN+rVV10": 3.61, "HSE06-D3(BJ)": 3.05, "rev-vdW-DF2": 2.92, "RPBE": 1.79, "ωB97M-V": 3.48}, {"member": "CoF₂(110)", "note": "[surface] + 2 Hhfac → [vacancy] + Co(hfac)₂ + 2 HF. In r²SCAN+rVV10 another spin of Co(hfac)₂ lies within 0.3 eV, which the other methods didn't calculate and may prefer. In r²SCAN+rVV10 the vacancy can heal by 0.5 eV. HSE06-D3(BJ), RPBE and rev-vdW-DF2 are less sure here.", "r²SCAN+rVV10": 2.58, "HSE06-D3(BJ)": 2.39, "rev-vdW-DF2": 1.68, "RPBE": 0.67}, {"member": "CrF₃(01-12) at its fivefold site", "note": "[surface] + 3 Hhfac → [vacancy] + Cr(hfac)₃ + 3 HF. In r²SCAN+rVV10 the vacancy can heal by 1.5 eV. HSE06-D3(BJ) and rev-vdW-DF2 are less sure here. Its own record lists a doubt. ", "r²SCAN+rVV10": 3.4, "HSE06-D3(BJ)": 3.34, "rev-vdW-DF2": 2.56, "RPBE": 1.75}, {"member": "FeF₃(01-12) at its fivefold site", "note": "[surface] + 3 Hhfac → [vacancy] + Fe(hfac)₃ + 3 HF. In r²SCAN+rVV10 another spin of Fe(hfac)₃ lies within 0.3 eV, which the other methods didn't calculate and may prefer. In r²SCAN+rVV10 the vacancy can heal by 0.5 eV. HSE06-D3(BJ) is less sure here. Its own record lists a doubt.", "r²SCAN+rVV10": 3.26, "HSE06-D3(BJ)": 2.92, "RPBE": 2.11, "ωB97M-V": 3.23}, {"member": "GaF₃(01-12) at its fivefold site", "note": "[surface] + 3 Hhfac → [vacancy] + Ga(hfac)₃ + 3 HF. In r²SCAN+rVV10 the vacancy can heal by 1.1 eV. Its own record lists a doubt.", "r²SCAN+rVV10": 3.16, "HSE06-D3(BJ)": 2.81, "rev-vdW-DF2": 2.54, "ωB97M-V": 2.95}, {"member": "GaF₃(01-12) at its sixfold site", "note": "[surface] + 3 Hhfac → [vacancy] + Ga(hfac)₃ + 3 HF. In r²SCAN+rVV10 the vacancy can heal by 1.0 eV. Its own record lists a doubt.", "r²SCAN+rVV10": 3.07, "HSE06-D3(BJ)": 2.68, "rev-vdW-DF2": 2.43, "RPBE": 1.69, "ωB97M-V": 2.79}, {"member": "GaF₃(01-12) with one added GaF₃ unit", "note": "[surface] + 3 Hhfac → [vacancy] + Ga(hfac)₃ + 3 HF.", "r²SCAN+rVV10": 1.4, "HSE06-D3(BJ)": 1.06, "RPBE": 0.57, "ωB97M-V": 1.2}, {"member": "HfF₄(-111)", "note": "[surface] + 4 Hhfac → [vacancy] + Hf(hfac)₄ + 4 HF. This slab ends otherwise than ZrF₄'s of the same face, with two terminal F on the site for one, so their difference isn't the element's.", "r²SCAN+rVV10": 2.23, "HSE06-D3(BJ)": 2.27, "rev-vdW-DF2": 2.05, "RPBE": 2.47, "ωB97M-V": 1.98}, {"member": "HfF₄(100)", "note": "[surface] + 4 Hhfac → [vacancy] + Hf(hfac)₄ + 4 HF. Its own record lists a doubt.", "r²SCAN+rVV10": 2.92, "HSE06-D3(BJ)": 2.7, "rev-vdW-DF2": 2.39, "RPBE": 2.11, "ωB97M-V": 2.71}, {"member": "HfF₄(100) with one added HfF₄ unit", "note": "[surface] + 4 Hhfac → [vacancy] + Hf(hfac)₄ + 4 HF. It starts from a rebuilt surface, 0.09 eV below the prepared one in r²SCAN+rVV10, in which the Hf atom has 6 F as neighbours. HSE06-D3(BJ), rev-vdW-DF2 and above all RPBE put the prepared surface below the rebuilt one, which shifts their values wherever only one side is rebuilt. Its own record lists a doubt.", "r²SCAN+rVV10": 1.48, "HSE06-D3(BJ)": 1.08, "ωB97M-V": 1.29}, {"member": "InF₃(01-12)", "note": "[surface] + 3 Hhfac → [vacancy] + In(hfac)₃ + 3 HF. Its own record lists a doubt.", "r²SCAN+rVV10": 2.81, "rev-vdW-DF2": 2.26, "RPBE": 1.61, "ωB97M-V": 2.61}, {"member": "LaF₃(0001)", "note": "[surface] + 3 Hhfac → [vacancy] + La(hfac)₃ + 3 HF. Its own record lists a doubt.", "r²SCAN+rVV10": 5.12, "HSE06-D3(BJ)": 4.55, "rev-vdW-DF2": 4.36, "RPBE": 2.54, "ωB97M-V": 5.05}, {"member": "LiF(100)", "note": "[surface] + Hhfac → [vacancy] + Li(hfac) + HF.", "r²SCAN+rVV10": 3.07, "HSE06-D3(BJ)": 3.09, "rev-vdW-DF2": 2.78, "RPBE": 2.22, "ωB97M-V": 2.96}, {"member": "MgF₂(110)", "note": "[surface] + 2 Hhfac → [vacancy] + Mg(hfac)₂ + 2 HF. In r²SCAN+rVV10 the vacancy can heal by 1.0 eV.", "r²SCAN+rVV10": 4.31, "HSE06-D3(BJ)": 4.04, "rev-vdW-DF2": 3.79, "RPBE": 2.89, "ωB97M-V": 4.08}, {"member": "NiF₂(110)", "note": "[surface] + 2 Hhfac → [vacancy] + Ni(hfac)₂ + 2 HF. In r²SCAN+rVV10 another spin of Ni(hfac)₂ lies within 0.3 eV, which the other methods didn't calculate and may prefer. The Ni ion's spin changes, on which methods differ much. In r²SCAN+rVV10 the vacancy can heal by 0.9 eV. HSE06-D3(BJ) is less sure here. Its own record lists a doubt.", "r²SCAN+rVV10": 3.43, "HSE06-D3(BJ)": 3.37, "rev-vdW-DF2": 1.77, "RPBE": 1.06, "ωB97M-V": 3.76}, {"member": "SnF₄(001)", "note": "[surface] + 4 Hhfac → [vacancy] + Sn(hfac)₄ + 4 HF. Its own record lists a doubt.", "r²SCAN+rVV10": 4.12, "HSE06-D3(BJ)": 3.95, "rev-vdW-DF2": 3.24, "RPBE": 3.04, "ωB97M-V": 3.83}, {"member": "YF₃(010)", "note": "[surface] + 3 Hhfac → [vacancy] + Y(hfac)₃ + 3 HF. Its own record lists a doubt.", "r²SCAN+rVV10": 4.73, "HSE06-D3(BJ)": 4.1, "rev-vdW-DF2": 4.04, "RPBE": 2.49, "ωB97M-V": 4.65}, {"member": "YF₃(010) with one added YF₃ unit", "note": "[surface] + 3 Hhfac → [vacancy] + Y(hfac)₃ + 3 HF.", "r²SCAN+rVV10": 1.65, "rev-vdW-DF2": 1.44, "RPBE": 0.89, "ωB97M-V": 1.41}, {"member": "ZnF₂(101)", "note": "[surface] + 2 Hhfac → [vacancy] + Zn(hfac)₂ + 2 HF. Its own record lists a doubt.", "r²SCAN+rVV10": 2.39, "HSE06-D3(BJ)": 2.18, "rev-vdW-DF2": 1.99, "ωB97M-V": 2.28}, {"member": "ZnF₂(110)", "note": "[surface] + 2 Hhfac → [vacancy] + Zn(hfac)₂ + 2 HF. In r²SCAN+rVV10 the vacancy can heal by 0.7 eV. Its own record lists a doubt.", "r²SCAN+rVV10": 2.7, "HSE06-D3(BJ)": 2.28, "rev-vdW-DF2": 2.09, "RPBE": 1.11, "ωB97M-V": 2.52}, {"member": "ZnF₂(110) with one added ZnF₂ unit", "note": "[surface] + 2 Hhfac → [vacancy] + Zn(hfac)₂ + 2 HF. Its own record lists a doubt.", "r²SCAN+rVV10": 1.23, "HSE06-D3(BJ)": 0.85, "rev-vdW-DF2": 0.78, "RPBE": 0.01, "ωB97M-V": 1.07}, {"member": "amorphous AlF₃", "note": "[surface] + 3 Hhfac → [vacancy] + Al(hfac)₃ + 3 HF. Its own record lists a doubt.", "r²SCAN+rVV10": 2.84, "HSE06-D3(BJ)": 2.47, "rev-vdW-DF2": 2.47, "RPBE": 1.97, "ωB97M-V": 2.61}, {"member": "amorphous AlOF", "note": "[surface] + 3 Hhfac → [vacancy] + Al(hfac)₃ + 3 HF. It starts from a rebuilt surface, 0.21 eV below the prepared one in r²SCAN+rVV10, in which the Al atom has 4 F and 2 O as neighbours. An O and an F have also traded sites about 5 Å from that atom, which gives 0.05 eV of that gain. Around the vacancy, 1 of the surface's own O has changed site. That state's energy includes this, on which the methods can differ much. In r²SCAN+rVV10 the vacancy can heal by 0.8 eV. Its own record lists a doubt.", "r²SCAN+rVV10": 4.02, "HSE06-D3(BJ)": 3.77, "rev-vdW-DF2": 3.37, "RPBE": 2.34, "ωB97M-V": 3.82}, {"member": "amorphous Al₂O₃ with 7.2 F per nm²", "note": "[surface] + 3 Hhfac → [vacancy] + Al(hfac)₃ + 3 HF. The whole face can rebuild to a lower form. Its own record lists a doubt.", "r²SCAN+rVV10": 1.77, "HSE06-D3(BJ)": 1.75, "rev-vdW-DF2": 1.54, "RPBE": 1.29}, {"member": "amorphous GaF₃", "note": "[surface] + 3 Hhfac → [vacancy] + Ga(hfac)₃ + 3 HF. In r²SCAN+rVV10 the vacancy can heal by 0.1 eV. Its own record lists a doubt.", "r²SCAN+rVV10": 1.5, "HSE06-D3(BJ)": 1.36, "rev-vdW-DF2": 1.26, "ωB97M-V": 1.38}, {"member": "amorphous HfF₄", "note": "[surface] + 4 Hhfac → [vacancy] + Hf(hfac)₄ + 4 HF. Its own record lists a doubt.", "r²SCAN+rVV10": 2.27, "HSE06-D3(BJ)": 2.2, "rev-vdW-DF2": 1.93, "RPBE": 2.02, "ωB97M-V": 2.08}, {"member": "amorphous HfOF₂", "note": "[surface] + 4 Hhfac → [vacancy] + Hf(hfac)₄ + 4 HF. It starts from a rebuilt surface, 0.24 eV below the prepared one in r²SCAN+rVV10, in which the Hf atom has moved 2.1 Å and has 6 F and 1 O as neighbours. Its own record lists a doubt.", "r²SCAN+rVV10": 2.46, "HSE06-D3(BJ)": 2.12, "rev-vdW-DF2": 1.95, "ωB97M-V": 2.31}, {"member": "amorphous HfO₂ with 6.7 F per nm²", "note": "[surface] + 4 Hhfac → [vacancy] + Hf(hfac)₄ + 4 HF. It starts from a rebuilt surface, 0.21 eV below the prepared one in r²SCAN+rVV10, in which the Hf atom has 5 F and 1 O as neighbours. An O and an F beside that atom have traded sites. Around the vacancy, 1 of the surface's own O has changed site. That state's energy includes this, on which the methods can differ much. The whole face can rebuild to a lower form. Its own record lists a doubt.", "r²SCAN+rVV10": 3.8, "HSE06-D3(BJ)": 3.74, "rev-vdW-DF2": 3.34, "RPBE": 3.28, "ωB97M-V": 3.69}, {"member": "amorphous ZrF₄", "note": "[surface] + 4 Hhfac → [vacancy] + Zr(hfac)₄ + 4 HF. Its own record lists a doubt.", "r²SCAN+rVV10": 2.37, "HSE06-D3(BJ)": 2.33, "ωB97M-V": 2.18}, {"member": "fluorinated anatase TiO₂(101), with 10.3 F per nm²", "note": "[surface] + 4 Hhfac → [vacancy] + Ti(hfac)₄ + 4 HF. Around the vacancy, 1 of the surface's own O has changed site. That state's energy includes this, on which the methods can differ much. Its own record lists a doubt.", "r²SCAN+rVV10": 4.23, "HSE06-D3(BJ)": 4.57, "rev-vdW-DF2": 3.81, "RPBE": 3.81, "ωB97M-V": 4.26}, {"member": "fluorinated bixbyite In₂O₃(111), with 3.4 F per nm²", "note": "[surface] + 3 Hhfac → [vacancy] + In(hfac)₃ + 3 HF.", "r²SCAN+rVV10": 4.6, "HSE06-D3(BJ)": 4.26, "rev-vdW-DF2": 3.95, "RPBE": 3.0, "ωB97M-V": 4.62}, {"member": "fluorinated bixbyite Y₂O₃(111), with 3.1 F per nm²", "note": "[surface] + 3 Hhfac → [vacancy] + Y(hfac)₃ + 3 HF.", "r²SCAN+rVV10": 6.73, "HSE06-D3(BJ)": 6.44, "rev-vdW-DF2": 6.11, "RPBE": 4.82, "ωB97M-V": 6.84}, {"member": "fluorinated monoclinic HfO₂(-111), with 18.3 F per nm²", "note": "[surface] + 4 Hhfac → [vacancy] + Hf(hfac)₄ + 4 HF. It starts from a rebuilt surface, 1.19 eV below the prepared one in r²SCAN+rVV10, in which the Hf atom has already come out onto the surface, 6.3 Å from its site, and has 6 F as neighbours. An O and an F have also traded sites 8 Å from that atom, which gives 0.2 eV of that gain. The whole face can rebuild to a lower form. Its own record lists a doubt.", "r²SCAN+rVV10": 2.05, "HSE06-D3(BJ)": 2.06, "rev-vdW-DF2": 1.89, "RPBE": 2.33, "ωB97M-V": 1.89}, {"member": "fluorinated monoclinic ZrO₂(-111), with 18.0 F per nm²", "note": "[surface] + 4 Hhfac → [vacancy] + Zr(hfac)₄ + 4 HF. It starts from a rebuilt surface, 0.85 eV below the prepared one in r²SCAN+rVV10, in which the Zr atom has already come out onto the surface, 6.4 Å from its site, and has 6 F as neighbours. An O and an F have also traded sites 8 Å from that atom, which gives 0.2 eV of that gain. The whole face can rebuild to a lower form. Its own record lists a doubt.", "r²SCAN+rVV10": 2.05, "HSE06-D3(BJ)": 2.06, "rev-vdW-DF2": 1.89, "RPBE": 2.29}, {"member": "fluorinated rutile SnO₂(110), with 9.3 F per nm²", "note": "[surface] + 4 Hhfac → [vacancy] + Sn(hfac)₄ + 4 HF. Its own record lists a doubt.", "r²SCAN+rVV10": 5.51, "HSE06-D3(BJ)": 5.64, "rev-vdW-DF2": 4.65, "RPBE": 4.24, "ωB97M-V": 5.52}, {"member": "fluorinated wurtzite ZnO(10-10), with 11.9 F per nm²", "note": "[surface] + 2 Hhfac → [vacancy] + Zn(hfac)₂ + 2 HF. Around the vacancy, 1 of the surface's own O has changed site. That state's energy includes this, on which the methods can differ much. The whole face can rebuild to a lower form. Its own record lists a doubt.", "r²SCAN+rVV10": 1.43, "HSE06-D3(BJ)": 1.28, "rev-vdW-DF2": 1.21, "RPBE": 0.69, "ωB97M-V": 1.35}, {"member": "fluorinated α-Al₂O₃(0001), with 10.2 F per nm²", "note": "[surface] + 3 Hhfac → [vacancy] + Al(hfac)₃ + 3 HF. It starts from a rebuilt surface, 0.97 eV below the prepared one in r²SCAN+rVV10, in which the Al atom has moved 5.5 Å and has 3 F and 3 O as neighbours. Its own record lists a doubt.", "r²SCAN+rVV10": 2.9, "HSE06-D3(BJ)": 2.82, "rev-vdW-DF2": 2.67, "RPBE": 2.4, "ωB97M-V": 2.71}, {"member": "fluorinated α-Al₂O₃(0001), with 15.3 F per nm²", "note": "[surface] + 3 Hhfac → [vacancy] + Al(hfac)₃ + 3 HF. Its own record lists a doubt.", "r²SCAN+rVV10": 3.31, "HSE06-D3(BJ)": 3.14, "rev-vdW-DF2": 2.79, "RPBE": 1.99, "ωB97M-V": 3.08}, {"member": "fluorinated β-Ga₂O₃(010), with 11.6 F per nm²", "note": "[surface] + 3 Hhfac → [vacancy] + Ga(hfac)₃ + 3 HF. In r²SCAN+rVV10 the vacancy can heal by 1.2 eV. The whole face can rebuild to a lower form. Its own record lists a doubt.", "r²SCAN+rVV10": 3.37, "HSE06-D3(BJ)": 2.93, "rev-vdW-DF2": 2.79, "RPBE": 1.84, "ωB97M-V": 3.31}, {"member": "α-AlF₃(01-12) at its fivefold site", "note": "[surface] + 3 Hhfac → [vacancy] + Al(hfac)₃ + 3 HF. In r²SCAN+rVV10 the vacancy can heal by 0.7 eV.", "r²SCAN+rVV10": 4.14, "HSE06-D3(BJ)": 3.77, "rev-vdW-DF2": 3.54, "RPBE": 2.78, "ωB97M-V": 3.88}, {"member": "α-AlF₃(01-12) at its sixfold site", "note": "[surface] + 3 Hhfac → [vacancy] + Al(hfac)₃ + 3 HF. In r²SCAN+rVV10 the vacancy can heal by 0.8 eV. Its own record lists a doubt.", "r²SCAN+rVV10": 4.21, "HSE06-D3(BJ)": 3.84, "rev-vdW-DF2": 3.59, "RPBE": 2.86, "ωB97M-V": 3.93}, {"member": "α-AlF₃(01-12) with one added AlF₃ unit", "note": "[surface] + 3 Hhfac → [vacancy] + Al(hfac)₃ + 3 HF. Its own record lists a doubt.", "HSE06-D3(BJ)": 1.73, "rev-vdW-DF2": 1.63, "RPBE": 1.36, "ωB97M-V": 1.73}, {"member": "α-AlF₃(11-20)", "note": "[surface] + 3 Hhfac → [vacancy] + Al(hfac)₃ + 3 HF. In r²SCAN+rVV10 the vacancy can heal by 0.9 eV.", "r²SCAN+rVV10": 2.73, "HSE06-D3(BJ)": 2.44, "rev-vdW-DF2": 2.3, "RPBE": 1.78, "ωB97M-V": 2.47}, {"member": "β-PbF₂(111)", "note": "[surface] + 2 Hhfac → [vacancy] + Pb(hfac)₂ + 2 HF. With a first anionic ligand this site rebuilds locally, which in three cases gained only 0.1 to 0.2 eV in r²SCAN+rVV10. The other methods probably differ mostly over that, and not over the exchange. The vacancy rebuilds likewise. The whole face can rebuild to a lower form. Its own record lists a doubt.", "r²SCAN+rVV10": 2.01, "HSE06-D3(BJ)": 2.45, "rev-vdW-DF2": 2.68, "ωB97M-V": 2.01}, {"member": "β-ZrF₄(-111)", "note": "[surface] + 4 Hhfac → [vacancy] + Zr(hfac)₄ + 4 HF. Its own record lists a doubt.", "r²SCAN+rVV10": 2.14, "HSE06-D3(BJ)": 2.01, "rev-vdW-DF2": 1.82, "RPBE": 1.93, "ωB97M-V": 1.95}, {"member": "β-ZrF₄(100)", "note": "[surface] + 4 Hhfac → [vacancy] + Zr(hfac)₄ + 4 HF. Its own record lists a doubt.", "r²SCAN+rVV10": 2.84, "HSE06-D3(BJ)": 2.69, "rev-vdW-DF2": 2.36, "RPBE": 2.05, "ωB97M-V": 2.7}, {"member": "β-ZrF₄(100) with one added ZrF₄ unit", "note": "[surface] + 4 Hhfac → [vacancy] + Zr(hfac)₄ + 4 HF. It starts from a rebuilt surface, 0.06 eV below the prepared one in r²SCAN+rVV10, in which the Zr atom has 6 F as neighbours. HSE06-D3(BJ), rev-vdW-DF2 and above all RPBE put the prepared surface below the rebuilt one, which shifts their values wherever only one side is rebuilt. Its own record lists a doubt.", "r²SCAN+rVV10": 1.49, "HSE06-D3(BJ)": 1.13, "ωB97M-V": 1.32}]}, {"quantity": "the energy of the whole removal from the bulk crystal, in eV", "methods_and_checks": ["A model of a step in thermal atomic layer etching. Materials and reagents are varied systematically, so this pair needn't be a known or workable etch. Each value is the energy of its equation's right side less the left, so a large positive one is a very unfavourable step. What isn't in square brackets is a gas. Each gas is the one written molecule, though some would condense or form dimers, as those of Al and Ga do strongly. Plane-wave PAW DFT, with no zero-point terms. Learned potentials proposed the structures, r²SCAN+rVV10 converged them, and any other method is a single point on those. RPBE has no dispersion term, so can put a state that dispersion binds, as it does a large adsorbed molecule, far too high. This sort missed our check against the temperatures at which chlorosilanes and TiCl₄ begin to etch fluoride powders, which tests only an order. Over 17 cases, the energy of an atom's whole removal from one flat face in r²SCAN+rVV10 put 28 of 38 like pairs (74%) in the measured order, where the mark was 75% and chance gives 50%. Those cases rest on seven slabs, and no other ligand or sort of surface was tested. With two or more ligands on the atom, one search alone can miss a far lower form. "], "members": [{"member": "CaF₂(111)", "note": "[Ca's share of the crystal] + 2 Hhfac → Ca(hfac)₂ + 2 HF. It doesn't depend on the face.", "r²SCAN+rVV10": 2.93, "HSE06-D3(BJ)": 2.81, "rev-vdW-DF2": 2.64, "RPBE": 1.85, "ωB97M-V": 2.8}, {"member": "CdF₂(111)", "note": "[Cd's share of the crystal] + 2 Hhfac → Cd(hfac)₂ + 2 HF. It doesn't depend on the face.", "r²SCAN+rVV10": 2.14, "HSE06-D3(BJ)": 1.78, "ωB97M-V": 1.97}, {"member": "CoF₂(110)", "note": "[Co's share of the crystal] + 2 Hhfac → Co(hfac)₂ + 2 HF. In r²SCAN+rVV10 another spin of Co(hfac)₂ lies within 0.3 eV, which the other methods didn't calculate and may prefer. It doesn't depend on the face.", "HSE06-D3(BJ)": 1.24, "RPBE": 0.23}, {"member": "CrF₃(01-12) at its fivefold site", "note": "[Cr's share of the crystal] + 3 Hhfac → Cr(hfac)₃ + 3 HF. It doesn't depend on the face. HSE06-D3(BJ) is less sure here. Its own record lists a doubt.", "r²SCAN+rVV10": 0.91, "HSE06-D3(BJ)": 0.83, "RPBE": 0.22}, {"member": "FeF₃(01-12) at its fivefold site", "note": "[Fe's share of the crystal] + 3 Hhfac → Fe(hfac)₃ + 3 HF. In r²SCAN+rVV10 another spin of Fe(hfac)₃ lies within 0.3 eV, which the other methods didn't calculate and may prefer. It doesn't depend on the face. HSE06-D3(BJ) is less sure here. Its own record lists a doubt.", "r²SCAN+rVV10": 1.32, "HSE06-D3(BJ)": 1.14, "ωB97M-V": 1.28}, {"member": "GaF₃(01-12) at its fivefold site", "note": "[Ga's share of the crystal] + 3 Hhfac → Ga(hfac)₃ + 3 HF. It doesn't depend on the face. Its own record lists a doubt.", "r²SCAN+rVV10": 1.33, "HSE06-D3(BJ)": 1.11, "rev-vdW-DF2": 1.02, "ωB97M-V": 1.15}, {"member": "GaF₃(01-12) at its sixfold site", "note": "[Ga's share of the crystal] + 3 Hhfac → Ga(hfac)₃ + 3 HF. It doesn't depend on the face. Its own record lists a doubt.", "r²SCAN+rVV10": 1.33, "HSE06-D3(BJ)": 1.11, "rev-vdW-DF2": 1.02, "ωB97M-V": 1.15}, {"member": "GaF₃(01-12) with one added GaF₃ unit", "note": "[Ga's share of the crystal] + 3 Hhfac → Ga(hfac)₃ + 3 HF. It doesn't depend on the face.", "r²SCAN+rVV10": 1.33, "HSE06-D3(BJ)": 1.11, "rev-vdW-DF2": 1.02, "ωB97M-V": 1.15}, {"member": "HfF₄(-111)", "note": "[Hf's share of the crystal] + 4 Hhfac → Hf(hfac)₄ + 4 HF. It doesn't depend on the face.", "r²SCAN+rVV10": 2.0, "HSE06-D3(BJ)": 1.85, "rev-vdW-DF2": 1.68, "RPBE": 1.79, "ωB97M-V": 1.8}, {"member": "HfF₄(100)", "note": "[Hf's share of the crystal] + 4 Hhfac → Hf(hfac)₄ + 4 HF. It doesn't depend on the face. Its own record lists a doubt.", "r²SCAN+rVV10": 2.0, "HSE06-D3(BJ)": 1.85, "rev-vdW-DF2": 1.68, "RPBE": 1.79, "ωB97M-V": 1.8}, {"member": "HfF₄(100) with one added HfF₄ unit", "note": "[Hf's share of the crystal] + 4 Hhfac → Hf(hfac)₄ + 4 HF. It doesn't depend on the face. Its own record lists a doubt.", "r²SCAN+rVV10": 2.0, "HSE06-D3(BJ)": 1.85, "rev-vdW-DF2": 1.68, "RPBE": 1.79, "ωB97M-V": 1.8}, {"member": "InF₃(01-12)", "note": "[In's share of the crystal] + 3 Hhfac → In(hfac)₃ + 3 HF. It doesn't depend on the face. Its own record lists a doubt.", "r²SCAN+rVV10": 1.62, "HSE06-D3(BJ)": 1.42, "rev-vdW-DF2": 1.35, "RPBE": 1.07}, {"member": "LaF₃(0001)", "note": "[La's share of the crystal] + 3 Hhfac → La(hfac)₃ + 3 HF. It doesn't depend on the face. Its own record lists a doubt.", "r²SCAN+rVV10": 3.39, "HSE06-D3(BJ)": 3.08, "RPBE": 1.87, "ωB97M-V": 3.28}, {"member": "LiF(100)", "note": "[Li's share of the crystal] + Hhfac → Li(hfac) + HF. It doesn't depend on the face.", "HSE06-D3(BJ)": 1.99, "rev-vdW-DF2": 1.72, "ωB97M-V": 1.82}, {"member": "MgF₂(110)", "note": "[Mg's share of the crystal] + 2 Hhfac → Mg(hfac)₂ + 2 HF. It doesn't depend on the face.", "r²SCAN+rVV10": 2.48, "HSE06-D3(BJ)": 2.32, "rev-vdW-DF2": 2.18, "RPBE": 1.55, "ωB97M-V": 2.3}, {"member": "NiF₂(110)", "note": "[Ni's share of the crystal] + 2 Hhfac → Ni(hfac)₂ + 2 HF. In r²SCAN+rVV10 another spin of Ni(hfac)₂ lies within 0.3 eV, which the other methods didn't calculate and may prefer. The Ni ion's spin changes, on which methods differ much. It doesn't depend on the face. Its own record lists a doubt.", "r²SCAN+rVV10": 1.47, "HSE06-D3(BJ)": 1.55, "rev-vdW-DF2": 0.25, "RPBE": -0.03, "ωB97M-V": 1.77}, {"member": "SnF₄(001)", "note": "[Sn's share of the crystal] + 4 Hhfac → Sn(hfac)₄ + 4 HF. It doesn't depend on the face. Its own record lists a doubt.", "r²SCAN+rVV10": 1.68, "HSE06-D3(BJ)": 1.65, "rev-vdW-DF2": 1.43, "RPBE": 1.86, "ωB97M-V": 1.5}, {"member": "YF₃(010)", "note": "[Y's share of the crystal] + 3 Hhfac → Y(hfac)₃ + 3 HF. It doesn't depend on the face. Its own record lists a doubt.", "r²SCAN+rVV10": 2.98, "HSE06-D3(BJ)": 2.62, "rev-vdW-DF2": 2.56, "RPBE": 1.6, "ωB97M-V": 2.82}, {"member": "YF₃(010) with one added YF₃ unit", "note": "[Y's share of the crystal] + 3 Hhfac → Y(hfac)₃ + 3 HF. It doesn't depend on the face.", "r²SCAN+rVV10": 2.98, "HSE06-D3(BJ)": 2.62, "rev-vdW-DF2": 2.56, "RPBE": 1.6, "ωB97M-V": 2.82}, {"member": "ZnF₂(101)", "note": "[Zn's share of the crystal] + 2 Hhfac → Zn(hfac)₂ + 2 HF. It doesn't depend on the face. Its own record lists a doubt.", "r²SCAN+rVV10": 1.52, "rev-vdW-DF2": 1.16, "RPBE": 0.55, "ωB97M-V": 1.4}, {"member": "ZnF₂(110)", "note": "[Zn's share of the crystal] + 2 Hhfac → Zn(hfac)₂ + 2 HF. It doesn't depend on the face. Its own record lists a doubt.", "r²SCAN+rVV10": 1.52, "rev-vdW-DF2": 1.16, "RPBE": 0.55, "ωB97M-V": 1.4}, {"member": "ZnF₂(110) with one added ZnF₂ unit", "note": "[Zn's share of the crystal] + 2 Hhfac → Zn(hfac)₂ + 2 HF. It doesn't depend on the face. Its own record lists a doubt.", "r²SCAN+rVV10": 1.52, "rev-vdW-DF2": 1.16, "RPBE": 0.55, "ωB97M-V": 1.4}, {"member": "α-AlF₃(01-12) at its fivefold site", "note": "[Al's share of the crystal] + 3 Hhfac → Al(hfac)₃ + 3 HF. It doesn't depend on the face.", "r²SCAN+rVV10": 1.88, "rev-vdW-DF2": 1.61, "RPBE": 1.35}, {"member": "α-AlF₃(01-12) at its sixfold site", "note": "[Al's share of the crystal] + 3 Hhfac → Al(hfac)₃ + 3 HF. It doesn't depend on the face. Its own record lists a doubt.", "r²SCAN+rVV10": 1.88, "rev-vdW-DF2": 1.61, "RPBE": 1.35}, {"member": "α-AlF₃(01-12) with one added AlF₃ unit", "note": "[Al's share of the crystal] + 3 Hhfac → Al(hfac)₃ + 3 HF. It doesn't depend on the face. Its own record lists a doubt.", "r²SCAN+rVV10": 1.88, "rev-vdW-DF2": 1.61, "RPBE": 1.35}, {"member": "α-AlF₃(11-20)", "note": "[Al's share of the crystal] + 3 Hhfac → Al(hfac)₃ + 3 HF. It doesn't depend on the face.", "r²SCAN+rVV10": 1.88, "rev-vdW-DF2": 1.61, "RPBE": 1.35}, {"member": "β-PbF₂(111)", "note": "[Pb's share of the crystal] + 2 Hhfac → Pb(hfac)₂ + 2 HF. It doesn't depend on the face. Its own record lists a doubt.", "r²SCAN+rVV10": 1.75, "HSE06-D3(BJ)": 1.71, "rev-vdW-DF2": 1.66, "ωB97M-V": 1.64}, {"member": "β-ZrF₄(-111)", "note": "[Zr's share of the crystal] + 4 Hhfac → Zr(hfac)₄ + 4 HF. It doesn't depend on the face. Its own record lists a doubt.", "r²SCAN+rVV10": 1.99, "HSE06-D3(BJ)": 1.88, "rev-vdW-DF2": 1.69, "RPBE": 1.78, "ωB97M-V": 1.83}, {"member": "β-ZrF₄(100)", "note": "[Zr's share of the crystal] + 4 Hhfac → Zr(hfac)₄ + 4 HF. It doesn't depend on the face. Its own record lists a doubt.", "r²SCAN+rVV10": 1.99, "HSE06-D3(BJ)": 1.88, "rev-vdW-DF2": 1.69, "RPBE": 1.78, "ωB97M-V": 1.83}, {"member": "β-ZrF₄(100) with one added ZrF₄ unit", "note": "[Zr's share of the crystal] + 4 Hhfac → Zr(hfac)₄ + 4 HF. It doesn't depend on the face. Its own record lists a doubt.", "r²SCAN+rVV10": 1.99, "HSE06-D3(BJ)": 1.88, "rev-vdW-DF2": 1.69, "RPBE": 1.78, "ωB97M-V": 1.83}]}]}